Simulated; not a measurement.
{"film": "amorphous In–Ga oxide (In:Ga = 2:1)", "defect": "one added H", "method": "Plane-wave PAW DFT in VASP 6.6.1, with the potentials In_d, Ga_d_GW, Zn, O and H, at 450 eV, in a periodic amorphous cell of about 72 metal atoms, made self-consistent at the one k-point (¼, ¼, ¼). Each run begins with a rough one in PBEsol, which in a charged cell gives a BRMIX warning, as it starts from neutral atoms. Every run is a single point at a structure that r²SCAN relaxed in our DFT code, in a cell that a learned potential had quenched. A defect's structure is a minimum from a search about one site. It needn't be the lowest there, nor its charge the stable one. The cell has one defect for about 100 O, and a uniform background cancels any charge. Its O are matched to the perfect film's by the least movement, which also names any vacant site, and a distance from the defect is from the nearest of that site and its H. r²SCAN and LAK are meta-GGAs, and HSE06 is a screened hybrid. A quadrupole coupling, as NMR sees it, is C_Q = eQV_zz/h, where V_zz is the largest principal value in size of the electric field gradient at the nucleus, with the atoms at rest and no spin. η is that tensor's asymmetry, from 0 to 1, and near 1 the sign of C_Q means little. Q is 2.85783 for ²H, −25.58 for ¹⁷O, 772 for ¹¹⁵In, 107 for ⁷¹Ga and 122 for ⁶⁷Zn, in mb (Pyykkö, Mol. Phys. 116, 1328, 2018), the last good to 8%. The cores are frozen, so their polarisation is left out. The atoms described are any H, any hydroxyl's O, the nearest metal to any H on metal and, where electrons are trapped, the nearby metal or pair of metals whose spheres gain most s electrons in r²SCAN. Beside an H, those must also match the metals that hold the electrons in our DFT code. If that leaves no O or no metal, the most changed one is added, which is that within 4 Å whose 1s level the defect moves most, up or down. In, Ga and Zn count as bonded to O within 2.65, 2.35 and 2.5 Å, and to H within 2.45, 2.2 and 2.25, and H to O within 1.3.", "film's_making": "The film is modelled by 8 cubic, periodic and stoichiometric cells of 180 atoms, with no surface and no hydrogen of their own. A learned potential cooled each from a melt, at 10 K/ps from 1,900 to 700 K, at no pressure. r²SCAN relaxed the cells to zero pressure, though a cube keeps a shear stress of about 1 GPa, and aged them: it put a vacancy (neutral, and +2) or a proton at each O, or a hydride beside each metal atom, relaxed, undid that and relaxed again, and kept any form that was over 0.04 eV lower with no O–O or metal–metal bond. A wider search can still find lower ones. A sputtered or ALD film isn't made so, and its structure may differ.", "known_errors": "Against PySCF's r²SCAN with all electrons in 11 small molecules, the gradients at In, Ga and Zn were on average 10 to 12% too small with the usual potentials, and 2 to 4% with semicore ones, which free the next s and p shells. With either they were about 4% too small at O, and 3% too large at H. In four cells of amorphous InGaZnO₄, semicore potentials raised In's by 10%, Ga's by 9% and Zn's by 4%. No value here is corrected for that. In five defects' cells with the usual potentials, a cutoff of 600 eV or four k-points moved an element's in r²SCAN by under 1% on average. No larger cell was tried, and no second code has repeated a film.", "lab_check": "Against seven measured couplings of Zn, Ga and O in crystalline oxides and hydroxides, r²SCAN's median miss was 20%, which misses our bar of 15%, LAK's 20% and HSE06's 18%. r²SCAN's were 20 to 26% too small at three Ga, 43% at the one Zn, and up to 17% too large at three O. With semicore potentials, which we tried afterwards, its median miss was 18%. We found none at In or H, or in a film.", "series": "Quadrupole couplings: added H atoms in amorphous In–Ga oxide (In:Ga = 2:1)", "cell": {"name": "cell 8, site 176", "atoms_with_no_defect": "In48 Ga24 O108", "side_Å": 13.11, "film's_density_g/cm³": 6.44}, "charge": "−1", "hydrogen_is": "H on metal", "atoms_within_4_Å_of_the_defect_or_described_below,_by_their_numbers_in_this_cell,_xyz_in_Å": "H 180: 0.00 0.00 0.00; In 19: 1.42 -0.96 0.79; In 45: 0.88 1.56 -0.83; In 32: -2.17 -0.28 -0.66; O 153: -1.92 0.11 1.36; O 85: 1.19 -1.31 -1.58; O 100: 1.58 1.27 1.25; O 78: -1.11 1.60 -1.59; O 81: -1.54 -2.32 -0.71; Ga 56: -0.08 -2.60 -1.83; O 134: 0.75 -2.91 1.13; O 176: 0.85 -1.04 3.03; O 126: 2.61 1.10 -1.76; In 25: -0.02 2.65 2.04; O 91: 0.46 3.56 -0.39; O 174: -2.30 -0.49 -2.74; O 139: -1.75 3.05 0.89; O 159: 3.48 -1.00 0.41; Ga 62: -1.25 0.91 -3.35; Ga 50: -0.06 -2.63 2.77; Ga 51: -1.44 3.50 -0.91", "about_this_form": ["This form came from a search for H on metal, which usually isn't the lowest at this charge: in r²SCAN a hydroxyl beside a metal–metal bond is often lower."], "nuclei": [{"nucleus": "²H of atom 180", "is": "an H on metal", "neighbours_(and_how_many_O_each_metal_has)": "In at 1.89 Å (5 O), In at 1.97 Å (4 O), In at 2.28 Å (5 O); nearest O at 2.36 and 2.37 Å", "C_Q_MHz": {"r²SCAN": -0.041, "LAK": -0.043, "HSE06": -0.042}, "η": {"r²SCAN": 0.66, "LAK": 0.64, "HSE06": 0.66}}, {"nucleus": "¹⁷O of atom 85", "is": "the most changed O within 4 Å", "neighbours_(and_how_many_O_each_metal_has)": "Ga at 1.83 Å (4 O), In at 2.10 Å (6 O), In at 2.40 Å (5 O)", "from_the_defect_Å": 2.37, "in_the_perfect_film": "Ga at 1.91 Å (4 O), In at 2.27 Å (6 O), In at 2.27 Å (5 O), In at 2.63 Å (5 O)", "moved_from_there_Å": 0.44, "in_the_perfect_film_in_r²SCAN": {"C_Q_MHz": 3.57, "η": 0.54}, "C_Q_MHz": {"r²SCAN": 4.79, "LAK": 4.5, "HSE06": 5.03}, "η": {"r²SCAN": 0.61, "LAK": 0.61, "HSE06": 0.61}}, {"nucleus": "¹¹⁵In of atom 19", "is": "the nearest metal to an H on metal", "neighbours": "O at 2.09, 2.09, 2.28, 2.31 and 2.40 Å; H at 1.89 Å; nearest metal Ga at 2.99 Å", "from_the_defect_Å": 1.89, "in_the_perfect_film": "O at 2.05, 2.08, 2.16, 2.27 and 2.29 Å; nearest metal Ga at 3.00 Å", "moved_from_there_Å": 0.16, "in_the_perfect_film_in_r²SCAN": {"C_Q_MHz": -251, "η": 0.62}, "C_Q_MHz": {"r²SCAN": 192, "LAK": 192, "HSE06": 199}, "η": {"r²SCAN": 0.1, "LAK": 0.12, "HSE06": 0.08}}], "other_atoms_within_4_Å": {"columns": "the atom (and its neighbours), its distance from the defect in Å, C_Q in MHz in the perfect film in r²SCAN, the same here in r²SCAN, LAK and HSE06, and η here in r²SCAN", "rows": ["In 45 (4 O and 1 H, was 5 O) 1.97 -340 -219 -215 -230 0.63", "In 32 (5 O and 1 H, was 5 O) 2.28 378 341 338 357 0.81", "O 153 (In3) 2.36 -3.94 -3.71 -3.45 -3.96 0.92", "O 100 (In3Ga) 2.38 3.00 2.74 2.56 2.92 0.72", "O 78 (In2Ga2) 2.51 1.57 -1.80 -1.75 -1.82 0.76", "O 81 (In2Ga) 2.88 6.15 6.28 5.89 6.49 0.34", "Ga 56 (4 O) 3.18 11.7 12.8 12.8 13.2 0.66", "O 134 (In2Ga) 3.20 5.41 5.65 5.27 5.87 0.32", "O 176 (In2Ga) 3.31 4.40 4.31 4.03 4.54 0.76", "O 126 (In3Ga) 3.33 -2.43 -2.62 -2.44 -2.77 0.47", "In 25 (6 O) 3.35 257 -217 -215 -228 0.89", "O 91 (In2Ga2) 3.61 2.37 2.99 2.84 3.10 0.38", "O 174 (In2Ga) 3.61 5.34 5.28 4.88 5.54 0.17", "O 139 (In3Ga) 3.63 2.24 2.27 2.12 2.39 0.82", "O 159 (In4) 3.64 -1.71 -1.70 -1.55 -1.83 0.44", "Ga 62 (4 O) 3.69 17.3 -15.5 -15.6 -16.3 0.95", "Ga 50 (4 O) 3.82 14.7 12.6 12.7 13.1 0.69", "Ga 51 (6 O) 3.89 -26.3 -21.9 -22.2 -22.5 0.50"]}, "run_times": ["r²SCAN ground state, with core levels and field gradients, in VASP, 2 runs (180 to 181 atoms): 670 to 836 s each on 16 vCPUs (AMD EPYC, Intel Xeon).", "LAK ground state, with core levels and field gradients, in VASP (181 atoms): 689 s on 16 vCPUs (Intel Xeon).", "HSE06 ground state, with core levels and field gradients, in VASP (181 atoms): 2,446 s on 16 vCPUs (AMD EPYC)."]}